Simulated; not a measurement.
{"formula": "Rb3Dy3US8", "space_group": "R-3m", "property": "orbital make-up of the electronic states", "method": {"name": "r²SCAN+rVV10, with Löwdin's projections of the states", "program": "our DFT code", "known_error": "In our tests on 61 crystals, our DFT code and VASP agreed within 0.05 eV on a centre and 1 point on a share nine times in ten, but another choice of orbitals often changes a share by 10 to 60% of itself, and typically moves a centre by 0.1 eV, or by 0.3 for an early metal's d and 0.7 for a metal's p."}, "notes": ["Our DFT code projects the states on free atoms' orbitals, made orthogonal by Löwdin's method, and our own script averages over energy, so counts and shares are approximate.", "A shell's centre is the mean energy of the middle 80% of its filled states, over all its element's atoms, and its marks are the means around their 10% and 90% points. Its count includes its share of the bonds, so a formally empty shell has one too.", "Energies are from the valence-band top, and states are counted down to −12 eV, or −17 for Rb 4p, Dy 5d, U 6d and S 3p. A shell may have gaps between its marks, so its centre is a mean and needn't be a level. Weight in a distant band can pull a mark far out, and the centre too.", "In reality the 5f states of U are much changed by spin–orbit coupling and by correlation, which are left out, so their figures are only a rough guide.", "The shares of the highest filled and the lowest empty state are means over any states that are degenerate with them. Those within 0.3 eV can differ, since a flatter band nearby can outweigh that state.", "The rest of the states lies in shells that aren't named, such as most elements' outer s, or in no orbital, as between the atoms. Most metals' empty p shells aren't projected on, so their neighbours' counts and shares take in part of that weight.", "The d shells of Dy and U are wide enough to take in part of the neighbours' states, so their weight in the filled states can be too high.", "These states are calculated without spin–orbit coupling, which would split Rb 4p.", "The remaining notes are on the crystal's structure and ground state.", "Dy is calculated as trivalent, with its 4f electrons held in the core, so their moment and levels are left out. Its PAW file is pslibrary's, regenerated with an added f projector that was set by agreement with VASP.", "A partly filled 5f shell has several states in r²SCAN, and a calculation can end in one that is up to 0.1 eV per atom above the lowest, with another gap and another ranking of the magnetic orders.", "The ground state's moments on uranium are the spins alone, without the orbital moments that spin–orbit coupling brings. The real moments on uranium, and their order, may be quite different, or they may vanish.", "r²SCAN puts the filled 5f levels of uranium too high and the empty ones too low, so the real gap may be much wider than r²SCAN's.", "r²SCAN+rVV10 can choose the wrong magnetic order, or give one to a crystal that really has none."], "caution": "The crystal's structure or ground state is in some doubt; see the notes after the results.", "values": {"filled_shells": {"Rb 4p": {"electrons_per_atom": 6.0, "centre_eV": -11.42, "lower_mark_eV": -12.0, "upper_mark_eV": -11.2}, "Dy 5d": {"electrons_per_atom": 1.8, "centre_eV": null, "lower_mark_eV": null, "upper_mark_eV": -2.4}, "U 6d": {"electrons_per_atom": 2.4, "centre_eV": null, "lower_mark_eV": null, "upper_mark_eV": -2.7}, "U 5f": {"electrons_per_atom": 2.8, "centre_eV": -0.88, "lower_mark_eV": -2.6, "upper_mark_eV": -0.1}, "S 3p": {"electrons_per_atom": 4.8, "centre_eV": -2.82, "lower_mark_eV": -3.9, "upper_mark_eV": -1.9}}, "shares_within_0.3_eV_of_the_valence_band_top_percent": {"U 5f": 85, "S 3p": 11, "Dy 5d": 2, "the rest": 1}, "shares_within_0.3_eV_of_the_conduction_band_bottom_percent": {"U 5f": 80, "S 3p": 8, "Dy 5d": 8, "the rest": 3}, "shares_of_the_highest_filled_state_percent": {"U 5f": 80, "S 3p": 17, "Dy 5d": 2, "the rest": 1}, "shares_of_the_lowest_empty_state_percent": {"U 5f": 80, "Dy 5d": 11, "S 3p": 6, "the rest": 3}}, "structure": {"cell": {"a": 8.02, "c": 23.146}, "sites": [["Rb", "9d", 0.5, 0, 0.5], ["Dy", "9e", 0.5, 0, 0], ["U", "3a", 0, 0, 0], ["S", "6c", 0, 0, 0.2696], ["S", "18h", 0.1652, 0.8348, 0.0634]], "relaxed_in": "r²SCAN+rVV10", "starting_structure": "a calculated one from the Alexandria database"}, "ground_state": {"method": "r²SCAN+rVV10", "program": "our DFT code", "energy_above_hull_meV_per_atom": 10, "magnetic_order_without_4f_moments": "antiferromagnetic"}, "notes_on_the_results": {"notes": ["Part of Dy 5d lies far down, among the s bands, which pull its lower mark down to −12.5 eV, and can pull its centre too, which comes out at −4.19 eV, so neither is given as a value.", "Part of U 6d lies far down, among the s bands, which pull its lower mark down to −12.8 eV, and can pull its centre too, which comes out at −5.00 eV, so neither is given as a value.", "The highest energy at which Rb 4p holds most of the states is −11.01 eV, and the next band begins 6.35 eV above that.", "The remaining notes are on the crystal's structure and ground state.", "A further run in VASP shows that spin–orbit coupling may open, close or invert a gap in the ground state."]}, "run_times": {"this_property": ["Our DFT code, r²SCAN+rVV10 single point with density of states, with its SCF unconverged (30 atoms, 48 k-points, 245-point k-mesh for the density of states, spin-polarised): 11 min on 16 vCPUs (Intel Xeon).", "Our DFT code, r²SCAN+rVV10 single point with density of states (30 atoms, 48 k-points, 245-point k-mesh for the density of states, spin-polarised): 13 min on 32 vCPUs (Intel Xeon).", "Together these used 9.8 vCPU-hours."]}}